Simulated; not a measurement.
{"formula": "La5Bi4As", "space_group": "I4/mmm", "property": "electric field gradients and quadrupole couplings", "method": {"name": "r²SCAN+rVV10", "program": "dft", "known_error": "In our tests on 74 crystals, 83 quadrupole couplings of various elements lay typically 10% from the measured ones, and within 25% four times in five, though small ones can be far off."}, "notes": ["The gradients are for atoms at rest. Vzz is the tensor's principal value of largest size. A coupling is the size of eQVzz/h, for the isotope's tabulated quadrupole moment Q (Stone, IAEA, INDC(NDS)-0833, 2021, and for Bi arXiv:2503.19488). A site's number counts its element's sites in the structure's order. The gradients are calculated with harder PAW data than usual, which can change the gradients at elements other than Bi by about a tenth.", "Spin–orbit coupling is left out, which can move the gradients at and beside Bi. In our tests it moved some heavy elements' by next to nothing, and Bi's in Bi₂Se₃ by over half.", "At La1, La2, La3 and As, a coarser mesh of k-points may change the gradient by up to a quarter, or by 0.04 × 10²¹ V/m² where it is small."], "structure": {"cell": {"a": 4.63, "c": 32.652}, "sites": [["La", "2a", 0, 0, 0], ["La", "4e", 0, 0, 0.1999], ["La", "4e", 0, 0, 0.4053], ["Bi", "4e", 0, 0, 0.0992], ["Bi", "4e", 0, 0, 0.3018], ["As", "2b", 0, 0, 0.5]], "relaxed_in": "r²SCAN+rVV10", "starting_structure": "a calculated one from the Alexandria database"}, "values": {"sites": {"La1": {"Vzz_1e21_V_per_m2": -4.35, "asymmetry": 0.0, "isotope": "139La", "quadrupole_coupling_size_MHz": 21.7, "highest_NQR_line_MHz": 4.64}, "La2": {"Vzz_1e21_V_per_m2": 1.77, "asymmetry": 0.0, "isotope": "139La", "quadrupole_coupling_size_MHz": 8.82, "highest_NQR_line_MHz": 1.89}, "La3": {"Vzz_1e21_V_per_m2": -0.78, "asymmetry": 0.0, "isotope": "139La", "quadrupole_coupling_size_MHz": 3.88, "highest_NQR_line_MHz": 0.832}, "Bi1": {"Vzz_1e21_V_per_m2": -2.91, "asymmetry": 0.0, "Vzz_axis": "along c (towards a neighbouring La)", "isotope": "209Bi", "quadrupole_coupling_size_MHz": 29.7, "highest_NQR_line_MHz": 4.96}, "Bi2": {"Vzz_1e21_V_per_m2": 5.25, "asymmetry": 0.0, "Vzz_axis": "along c (towards a neighbouring La)", "isotope": "209Bi", "quadrupole_coupling_size_MHz": 53.5, "highest_NQR_line_MHz": 8.92}, "As": {"Vzz_1e21_V_per_m2": -4.05, "asymmetry": 0.0, "isotope": "75As", "quadrupole_coupling_size_MHz": 30.5, "highest_NQR_line_MHz": 15.2}}}, "ground_state": {"method": "r²SCAN+rVV10", "program": "dft", "energy_above_hull_meV_per_atom": 31, "magnetic_order": "none"}, "notes_on_the_results": {"notes": ["By Löwdin's projections, Bi1's p orbital along the axis of Vzz holds 1.29 electrons, and the two across it 1.28 each on average; Bi2's p orbital along the axis of Vzz holds 1.29 electrons, and the two across it 1.29 each on average. These counts move charge from anions to cations, so they compare only between sites with like neighbours, and to about 0.03 electron. In our tests an imbalance of under 0.2 electron followed the gradient poorly.", "The remaining notes are on the crystal's structure and ground state.", "Spin–orbit coupling takes the ground state's density of states at the Fermi level from 0.08 to 0.14 per eV per atom."]}, "run_times": {"this_property": ["r²SCAN+rVV10 single point with electric field gradients, 2 runs (10 atoms, 800 eV cutoff): 38 s (675 k-points) and 71 s (1,323 k-points) on 16 vCPUs (AMD EPYC).", "r²SCAN+rVV10 single point (10 atoms, 256 k-points): 30 s on 4 vCPUs (AMD EPYC).", "Together these used 31 vCPU-minutes."]}}